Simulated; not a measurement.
{"subject": "a clean grain boundary", "material": "Sn (β-tin)", "boundary": "(211) twin boundary", "method": "Plane-wave PAW DFT in our DFT code, at 0 K, without vibrations or spin–orbit coupling. The cell is a periodic bicrystal of 28 atoms, with two equivalent boundaries about 14 Å apart. r²SCAN relaxed its atoms (to 0.01 eV/Å, from a shaken start in place of the program's test for saddles) and its third vector, with the other two held at r²SCAN's bulk lattice. The boundary's energy is the bicrystal's excess over the perfect crystal, on the same k-points in the plane. The work of separation is the energy to part one boundary into two faces in the same repeat, so it has no plastic work and no larger reconstruction. The faces are as the cut leaves them, and may keep part of the boundary. r²SCAN relaxed the faces on a coarser mesh, and their energy is on the bicrystal's. The values in PBEsol and RPBE are single points on r²SCAN's structures, scaled evenly to each method's own bulk volume. The bicrystal's mesh has 120 k-points, a Gaussian smearing of 0.15 eV is extrapolated to none, and the smooth cutoff's middle is 450 eV in r²SCAN, 450 eV in PBEsol and 450 eV in RPBE. The search for lower electronic states was on for these energies.", "search": "Potentials only proposed the structures. 27,306 trials, many with annealing, varied the grains' slide and the boundary's number of atoms, in repeats of up to 4 coincidence cells. Most ran on the learned potential NEP89, and the learned potential PET-MAD ranked the best. The first two searches, which were independent, did not end on the same energy. r²SCAN relaxed 9 candidates, and this is the lowest that ended soundly, or the simplest within 0.003 J/m² plus 0.7% of it. The cut is the weakest that the potential found among 9 flat and wavy ones, with the two weakest compared in r²SCAN.", "lab_check": "This sort missed its lab check, of clean boundaries in metals. The median of three of our higher-energy boundaries stood for a polycrystal. The energies were measured hot, and ours are at 0 K. Works of separation are unchecked.", "our_tests": "These are of samples from all our crystals. Of 62 boundaries searched again, about three times as long and from other seeds, 4 fell by 3 to 5% in energy and no other by over 1%. In 30, grains 1.7 times as thick changed the energy by 1.3% on average (at most 6.5%), and the excess volume by 0.03 Å (10% of its mean). Relaxing 13 again, with no symmetry and the program's own tolerances and test for saddles, left 12 within 0.5%, while one grain of the other transformed. On six, VASP's r²SCAN was within 3% of our DFT code's in the work of separation, and in the energy within 4%, or 0.003 J/m² for a twin of 0.02.", "doubts": ["In our r²SCAN single points α-tin lies about 0.12 eV an atom below β-tin, and the simple hexagonal form only 0.006 above, so open or wide cores may be favoured.", "Some of these results are doubtful; see the notes after them."], "geometry": {"relation": "The upper grain is the lower one turned by 180° about the boundary's normal.", "disorientation_deg": 86, "lower_grain's_directions": {"x": "[01-1]"}, "r²SCAN_lattice_constants_A": [5.883, 5.883, 3.189], "in_series": ["twins by 180° about the boundary's normal"]}, "boundary_energy_J_m2": {"r²SCAN": 0.123, "PBEsol": 0.124, "RPBE": 0.079}, "work_of_separation_J_m2": {"r²SCAN": 0.94, "PBEsol": 1.16, "RPBE": 0.62}, "agreement": "The methods agree on the sign of the boundary's energy, and span 37% of r²SCAN's value. The methods agree on the sign of the work of separation, and span 57% of r²SCAN's value.", "r²SCAN_form": {"about": "A bond joins atoms within 4.12 Å. An atom is disturbed if its nearest shells, of twelve or more atoms, lie, as a root mean square, over a tenth of the shortest bond from their places in either grain. A hole's radius is the distance from its middle to the nearest nucleus. Counts are for one boundary.", "excess_volume_A3_per_A2": 0.11, "repeat_in_coincidence_cells": 1, "repeat's_area_A2": 27.2, "the_boundary's_plane_is": "no mirror or glide plane", "disturbed_atoms_per_nm2": 25.7, "net_bonds_missing_per_nm2": 0.0, "bonds_cut_in_separation_per_nm2": 33.1, "shortest_distances_A": {"bicrystal": {"Sn–Sn": 3.0}, "bulk": {"Sn–Sn": 3.05}}, "roomiest_hole's_radius_A": {"bicrystal": 2.42, "bulk": 2.27}}, "r²SCAN_sites": {"about": "The 12 most disturbed of the boundary's unlike sites, and then the bulk's.", "columns": ["element", "height_over_the_boundary_A", "in_each_repeat", "bonds", "shortest_bond_A", "mean_bond_A", "voronoi_volume_A3", "bader_charge_e"], "rows": [["Sn", -0.62, 1, 10, 3.0, 3.4, 27.8, 0.0], ["Sn", -0.47, 1, 10, 3.0, 3.45, 28.6, -0.01], ["Sn", 1.47, 1, 10, 3.02, 3.43, 28.6, 0.01], ["Sn", 1.67, 1, 10, 3.0, 3.41, 27.5, -0.02], ["Sn", -2.38, 1, 11, 3.0, 3.45, 27.6, 0.03], ["Sn", -2.8, 1, 10, 3.0, 3.39, 28.0, 0.0], ["Sn", 3.44, 1, 10, 3.0, 3.38, 27.3, 0.03], ["Sn", 3.75, 1, 10, 3.04, 3.38, 28.0, 0.0], ["Sn", -4.44, 1, 9, 3.03, 3.32, 27.8, -0.01], ["Sn", -4.79, 1, 10, 3.04, 3.38, 27.6, -0.02], ["Sn", 5.44, 1, 10, 3.04, 3.39, 27.7, -0.02], ["Sn", 5.83, 1, 10, 3.03, 3.38, 27.6, -0.01], ["Sn", "bulk", null, 10, 3.05, 3.37, 27.6, 0.0]]}, "r²SCAN_other_forms": [{"repeat_in_coincidence_cells": 3, "boundary_energy_J_m2": 0.242, "excess_volume_A3_per_A2": 0.14}, {"repeat_in_coincidence_cells": 3, "boundary_energy_J_m2": 0.242, "excess_volume_A3_per_A2": 0.13}], "r²SCAN_structure": {"about": "The relaxed bicrystal, in Cartesian Å. One boundary lies at z = 14.32, and the other at about 0.", "cell": [[4.865, -4.064, 0.0], [1.827, 4.064, 0.0], [0.0, 0.0, 28.63]], "atoms": ["Sn 1.40 -0.65 1.47", "Sn 4.41 -0.55 1.67", "Sn 4.39 -2.97 3.44", "Sn 2.62 1.44 3.75", "Sn 2.98 -1.06 5.44", "Sn 6.00 -0.76 5.83", "Sn 1.42 0.77 7.46", "Sn 4.47 1.18 7.85", "Sn 4.71 -1.36 9.52", "Sn 2.86 3.03 9.87", "Sn 3.28 0.52 11.52", "Sn 4.59 -3.20 11.94", "Sn 2.53 -1.40 13.70", "Sn 1.32 2.55 13.84", "Sn 5.29 0.65 15.78", "Sn 2.29 0.55 15.99", "Sn 2.30 2.97 17.75", "Sn 4.07 -1.44 18.06", "Sn 3.72 1.06 19.75", "Sn 0.69 0.76 20.14", "Sn 5.27 -0.77 21.77", "Sn 2.22 -1.18 22.17", "Sn 1.98 1.36 23.84", "Sn 3.83 -3.03 24.19", "Sn 3.41 -0.52 25.83", "Sn 2.10 3.20 26.25", "Sn 4.16 1.40 28.01", "Sn 5.37 -2.55 28.16"]}, "notes_on_the_results": {"doubts": ["Few or none of the search's random starts led straight to this form, so a lower one may well exist.", "With all its atoms free, the cleaved cell's thin grains or its second boundary changed, and r²SCAN's work of separation was 0.97 J/m². So the half of it around that boundary was held, which can leave the work a few per cent high.", "The grains are distorted even in their middles (an atom's neighbours lie up to 0.17 Å from their places), so the two boundaries interact. ", "Its other forms may differ from it only in their grains' thickness.", "So small an energy is sensitive to the k-points. "]}, "run_times": ["search for the boundary's low forms, on the learned potential NEP89 (in LAMMPS) and the learned potential PET-MAD, 6 runs: 719 to 1,038 s each on 16 vCPUs (AMD EPYC, Intel Xeon).", "r²SCAN relaxation of the bulk, in our DFT code (2 atoms): 117 s on 16 vCPUs (AMD EPYC).", "r²SCAN relaxation of one form of the boundary, with single points of it and of the perfect crystal, in our DFT code, 6 runs (62 to 86 atoms): 155 to 614 s each on 16 vCPUs (AMD EPYC).", "r²SCAN relaxation of one form of the boundary, with single points of it and of the perfect crystal, in our DFT code, 3 runs (28 atoms): 161 to 163 s each on 8 vCPUs (AMD EPYC).", "r²SCAN single points of the bicrystal and the perfect crystal, in our DFT code, 3 runs (28 to 86 atoms): 98 to 258 s each on 16 vCPUs (AMD EPYC).", "search for the weakest cut, on the learned potential PET-MAD, 2 runs (28 atoms): 24 to 25 s each on 16 vCPUs (AMD EPYC, Intel Xeon).", "r²SCAN relaxation and single point of the cleaved cell, in our DFT code, 4 runs (28 atoms): 133 to 200 s each on 16 vCPUs (AMD EPYC).", "PBEsol relaxation of the bulk, in our DFT code (2 atoms): 77 s on 16 vCPUs (AMD EPYC).", "PBEsol single points of the bicrystal and the perfect crystal, in our DFT code (28 atoms): 99 s on 8 vCPUs (AMD EPYC).", "PBEsol single point of the cleaved cell, in our DFT code (28 atoms): 93 s on 16 vCPUs (AMD EPYC).", "RPBE relaxation of the bulk, in our DFT code (2 atoms): 103 s on 16 vCPUs (AMD EPYC).", "RPBE single points of the bicrystal and the perfect crystal, in our DFT code (28 atoms): 145 s on 8 vCPUs (AMD EPYC).", "RPBE single point of the cleaved cell, in our DFT code (28 atoms): 91 s on 16 vCPUs (AMD EPYC)."]}